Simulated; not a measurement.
{"formula": "Ti2WMoC3", "space_group": "Cm", "property": "relaxed structure and formation energy", "method": {"name": "r²SCAN", "program": "dft", "known_error": "On alloys and other crystals with few anions or none in our tests, it missed measured formation enthalpies by 0.05 eV per atom and volumes by 1.5% on average. Its competing phases and elements may have used any of our builds. Put on one zero, their energies agreed within 0.13 meV per atom in nine of ten, but about one magnetic run in fifty ended in another state."}, "notes": ["A learned potential took the relaxation's first steps, and DFT finished it. No distortion of lower symmetry was looked for, except any that an order of spins or orbitals brings, so the crystal may be unstable against one.", "The values with spin–orbit coupling rest on a further run, with no atom moved. All the others leave it out.", "The hull is built from a list of measured and predicted phases of these elements, in the same method. Most of those were relaxed by a learned potential and then loosely by DFT, which in a few left the potential's cell as it was.", "In our tests the cohesive energies of 22 transition metals missed by 0.4 eV per atom on average, and a compound carries its elements' errors in proportion.", "The states at the Fermi level are averaged over about 0.1 eV.", "A label such as Ti1 counts that element's sites, in the structure's order.", "Our list of phases has no other structure of this formula, so none was compared."], "values": {"formation_energy_eV_per_atom": -0.601, "energy_above_hull_meV_per_atom": 52, "cohesive_energy_eV_per_atom": 7.14, "band_gap_eV": 0.0, "states_at_fermi_level_per_eV_per_atom": 0.34, "unenhanced_sommerfeld_coefficient_mJ_per_K2_per_mol_of_atoms": 0.8, "density_g_per_cm3": 8.65, "volume_Å3_per_atom": 11.28, "magnetic_order": "none", "formation_energy_with_spin_orbit_eV_per_atom": -0.593, "band_gap_with_spin_orbit_eV": 0.0, "states_at_fermi_level_with_spin_orbit_per_eV_per_atom": 0.34, "dimensions_of_bonding": 3, "is_polar": true, "nearest_neighbours_Å": {"W–C": 2.09, "Mo–C": 2.1, "Ti–C": 2.1}, "neighbours": {"Ti1": "5 C (1 at 2.10, 2 at 2.15 and 2 at 2.16 Å), 3 Mo (1 at 2.97 and 2 at 3.04 Å), 4 W (2 at 2.98 and 2 at 3.10 Å) and 5 Ti (2 at 3.00, 2 at 3.04 and 1 at 3.07 Å)", "Ti2": "5 C (1 at 2.10, 2 at 2.15 and 2 at 2.16 Å), 3 W (1 at 2.97 and 2 at 3.06 Å), 4 Mo (2 at 2.97 and 2 at 3.11 Å) and 5 Ti (2 at 3.00, 2 at 3.04 and 1 at 3.07 Å)", "W": "4 C (1 at 2.09, 2 at 2.10 and 1 at 2.16 Å), 3 Mo (2 at 2.96 and 1 at 3.24 Å), 7 Ti at 2.97 to 3.10 Å and 2 W at 3.04 Å", "Mo": "4 C (2 at 2.10, 1 at 2.11 and 1 at 2.17 Å), 3 W (2 at 2.96 and 1 at 3.24 Å), 7 Ti (3 at 2.97, 2 at 3.04 and 2 at 3.11 Å) and 2 Mo at 3.04 Å", "C1": "3 Ti (1 at 2.10 and 2 at 2.15 Å), 2 Mo at 2.10 Å and 1 W at 2.16 Å", "C2": "1 W at 2.09 Å, 1 Mo at 2.11 Å and 4 Ti at 2.16 Å", "C3": "2 W at 2.10 Å, 3 Ti (1 at 2.10 and 2 at 2.15 Å) and 1 Mo at 2.17 Å"}, "lowest_mixture_of_other_formulas": [{"formula": "Ti2MoC3", "space_group": "P6_3/mmc", "share_of_atoms": 0.857, "formation_energy_eV_per_atom": -0.761, "structure_is_from": "our own calculations"}, {"formula": "W", "share_of_atoms": 0.143}], "energy_above_that_mixture_meV_per_atom": 52}, "structure": {"cell": {"a": 10.065, "b": 3.042, "c": 5.261, "beta": 101.35}, "sites": [["Ti", "2a", 0, 0, 0], ["Ti", "2a", 0.2511, 0, 0.7511], ["W", "2a", 0.4938, 0, 0.5103], ["Mo", "2a", 0.7559, 0, 0.2382], ["C", "2a", 0.3747, 0, 0.1217], ["C", "2a", 0.6249, 0, 0.8726], ["C", "2a", 0.8766, 0, 0.6293]], "relaxed_in": "r²SCAN", "before_relaxation": {"source": "a calculated one from the Open Quantum Materials Database", "space_group": "Cm", "cell": {"a": 10.076, "b": 3.057, "c": 5.274, "beta": 101.13}, "sites": [["Ti", "2a", 0, 0, 0], ["Ti", "2a", 0.2509, 0, 0.7524], ["W", "2a", 0.4941, 0, 0.5103], ["Mo", "2a", 0.7556, 0, 0.2389], ["C", "2a", 0.3744, 0, 0.1235], ["C", "2a", 0.6248, 0, 0.873], ["C", "2a", 0.8765, 0, 0.6284]]}}, "notes_on_the_results": {"notes": ["Through its 5 C, Ti1 shares edges with 5 Ti, 2 W and 1 Mo, and corners with 2 Ti (Ti–C–Ti 179°), 2 W and 5 Mo. Through its 5 C, Ti2 shares edges with 5 Ti, 1 W and 2 Mo, and corners with 2 Ti (Ti–C–Ti 179°), 5 W and 2 Mo. Through its 4 C, W shares edges with 3 Ti and 2 Mo, and corners with 7 Ti, 2 W (W–C–W 93°) and 1 Mo. Through its 4 C, Mo shares edges with 3 Ti and 2 W, and corners with 7 Ti, 1 W and 2 Mo (Mo–C–Mo 93°).", "The formation energy is relative to ω-Ti (lower in r²SCAN than its usual form), bcc W, bcc Mo and graphite.", "No lower state came from starting with parallel or opposed spins."]}, "run_times": {"relaxation_and_ground_state": ["The learned potential PET-MAD, first guess at the structure, which DFT may not use (7 atoms): 15 s on 4 vCPUs (Intel Xeon).", "r²SCAN single point, 8 runs (7 atoms): from 11 s (432 k-points, light settings) to 26 s (1,024 k-points) on 4 vCPUs (AMD EPYC), summing to 2.1 min.", "r²SCAN single point, 4 runs (14 atoms, spin-polarised, light settings): from 14 s (288 k-points) to 21 s (216 k-points) on 16 vCPUs (AMD EPYC), summing to 70 s.", "r²SCAN relaxation, 2 runs (7 atoms): 11 s (432 k-points, 6 steps) and 11 s (1,024 k-points, 3 steps) on 16 vCPUs (AMD EPYC).", "r²SCAN single point with band energies (7 atoms, 648 k-points, bands at 808 k-points): 17 s on 16 vCPUs (AMD EPYC).", "r²SCAN single point with density of states (7 atoms, 270 k-points, 2,160-point k-mesh for the density of states): 9 s on 16 vCPUs (AMD EPYC).", "r²SCAN+SOC single point with density of states (7 atoms, 270 k-points, 2,160-point k-mesh for the density of states): 32 s on 16 vCPUs (AMD EPYC).", "Together these used 50 vCPU-minutes."]}}